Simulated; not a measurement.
{"formula": "Y4PTe3", "space_group": "Cmmm", "property": "plasma frequency and Fermi velocity", "method": {"name": "r²SCAN+rVV10", "program": "The DFT code and BoltzTraP2 26.3.1", "known_error": "In our tests on 28 metals, its plasma frequencies missed the measured ones by 13% in the median and were mostly too high, most of all in the magnets Fe and FeSn, at 1.7 and 2.6 times the measured."}, "notes": ["BoltzTraP2 interpolated the bands from 1088 irreducible k-points. The sums over the Fermi surface are at 300 K, without spin–orbit coupling. The plasma frequency is Drude's, unscreened. All electrons are taken to have one mean free path λ, which isn't calculated. Correlations that make electrons heavier are left out."], "values": {"plasma_frequency_eV": 2.97, "rms_fermi_velocity_1e5_m_per_s": 4.91, "resistivity_times_mean_free_path_1e-16_ohm_m2": 28.7, "lowest_plasma_frequency_eV": 2.46, "highest_plasma_frequency_eV": 3.39, "resistivity_times_mean_free_path_along_best_axis_1e-16_ohm_m2": 23.0, "resistivity_times_mean_free_path_along_worst_axis_1e-16_ohm_m2": 41.1}, "structure": {"cell": {"a": 8.661, "b": 12.095, "c": 4.197}, "sites": [["Y", "4g", 0.2846, 0, 0], ["Y", "4j", 0, 0.2729, 0.5], ["P", "2c", 0.5, 0, 0.5], ["Te", "2d", 0, 0, 0.5], ["Te", "4e", 0.25, 0.25, 0]], "relaxed_in": "r²SCAN+rVV10", "starting_structure": "a calculated one from the Alexandria database"}, "ground_state": {"method": "r²SCAN+rVV10", "program": "dft", "energy_above_hull_meV_per_atom": 17, "magnetic_order": "none"}, "notes_on_the_results": {"notes": ["The plasma frequency is 3.39 eV along c, 3.00 along b and 2.46 along a, with a root mean square of 2.97. On their own k-mesh, these sums have 0.39 states per eV and atom at the Fermi level.", "The resistivity times λ is 23.0 × 10⁻¹⁶ Ω m² along c, 27.4 along b and 41.1 along a, with a harmonic mean of 28.7."]}, "run_times": {"this_property": ["r²SCAN+rVV10 single point with band energies, 7 runs (8 atoms, 224 k-points): from 8 s (bands at 64 k-points) to 28 s (bands at 1,088 k-points) on 16 vCPUs (AMD EPYC), summing to 1.7 min.", "BoltzTraP2, band interpolation and Boltzmann transport, 4 runs (8 atoms, 4 bands): from 3 s (64 irreducible k-points) to 6 s (1,088 irreducible k-points) on 4 vCPUs (AMD EPYC), summing to 15 s.", "Together these used 28 vCPU-minutes."]}}